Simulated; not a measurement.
{"formula": "TiNb3C4", "space_group": "Cmmm", "property": "electric field gradients and quadrupole couplings", "method": {"name": "r²SCAN", "program": "dft", "known_error": "In our tests on 74 crystals, 83 quadrupole couplings of various elements lay typically 10% from the measured ones, and within 25% four times in five, though small ones can be far off."}, "notes": ["The gradients are for atoms at rest. Vzz is the tensor's principal value of largest size. A coupling is the size of eQVzz/h, for the isotope's tabulated quadrupole moment Q (Stone, IAEA, INDC(NDS)-0833, 2021). A site's number counts its element's sites in the structure's order."], "caution": "Some of these results are doubtful; see the notes after them.", "values": {"sites": {"Ti": {"Vzz_1e21_V_per_m2": -0.34, "asymmetry": 0.67, "isotope": "49Ti", "quadrupole_coupling_size_MHz": 2.04, "highest_NQR_line_MHz": 0.416}, "Nb1": {"Vzz_1e21_V_per_m2": -0.71, "asymmetry": 0.52, "Vzz_axis": "along a", "isotope": "93Nb", "quadrupole_coupling_size_MHz": 5.5, "highest_NQR_line_MHz": 0.896}, "Nb2": {"Vzz_1e21_V_per_m2": -1.08, "asymmetry": 0.64, "Vzz_axis": "at 36° to its shortest bond (to C)", "isotope": "93Nb", "quadrupole_coupling_size_MHz": 8.33, "highest_NQR_line_MHz": 1.34}, "C1": {"Vzz_1e21_V_per_m2": -0.23, "asymmetry": 0.11}, "C2": {"Vzz_1e21_V_per_m2": 0.21, "asymmetry": 0.11}}}, "structure": {"cell": {"a": 6.293, "b": 8.89, "c": 3.143}, "sites": [["Ti", "2a", 0, 0, 0], ["Nb", "2b", 0.5, 0, 0], ["Nb", "4f", 0.25, 0.25, 0.5], ["C", "4h", 0.2458, 0, 0.5], ["C", "4i", 0, 0.2477, 0]], "relaxed_in": "r²SCAN", "starting_structure": "a calculated one from the Alexandria database"}, "ground_state": {"method": "r²SCAN", "program": "dft", "energy_above_hull_meV_per_atom": 1, "magnetic_order": "none"}, "notes_on_the_results": {"notes": ["By Löwdin's projections, Nb1's d orbitals hold 3.92 electrons, and dxy + dx²−y² − (dxz + dyz)/2 − dz² is −0.01, with z along the axis of Vzz; Nb2's d orbitals hold 3.91 electrons, and dxy + dx²−y² − (dxz + dyz)/2 − dz² is −0.02, with z along the axis of Vzz. These counts move charge from anions to cations, so they compare only between sites with like neighbours, and to about 0.03 electron. A positive imbalance makes Vzz more positive, but uneven p orbitals, which aren't counted, often outweigh it.", "At Ti, C1 and C2, a coarser mesh of k-points may change the gradient by up to a quarter, or by 0.04 × 10²¹ V/m² where it is small."]}, "run_times": {"this_property": ["r²SCAN single point with electric field gradients, 2 runs (8 atoms): 8 s (2,000 k-points) and 11 s (4,394 k-points) on 16 vCPUs (AMD EPYC).", "r²SCAN single point (8 atoms, 960 k-points): 19 s on 4 vCPUs (AMD EPYC).", "Together these used 6.3 vCPU-minutes."]}}